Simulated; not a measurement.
{"material": "amorphous SiO₂/largely crystalline HfO₂ with an oxide layer of 50% Ag and 50% Y, at 10.9×10¹⁴ cations/cm²", "family": "thinner and thicker dipole layers between amorphous silica and largely crystalline hafnia", "design": {"dopant": "Ag", "codopant": "Y", "share": 50, "cations": 12}, "added_cations_1e14_per_cm2": {"Ag": 5.44, "Y": 5.44}, "method": "Learned potentials made this structure. NEP89 quenched the two films, and PET-MAD relaxed them, and then, with every mass set to 25 u, melted the middle of the stack at 5000 K, held it at 3200 K for 4.5 ps, cooled it to 1400 K in 9 ps and then to 100 K, and relaxed it. r²SCAN at 500 eV (PAW, Γ point, dipole correction) then relaxed it for up to 12 steps, towards 0.12 eV/Å. Atoms tagged 0 stayed where the potentials put them, and those tagged 2 moved as one body. The undoped stacks' and crystalline oxides' values were calculated beforehand in the DFT code, with the same PAW files. A threshold shift is the vacuum step of a blank, which is the same stack with a layer of HfO₂, less this stack's. The blank's layer has as many cations as this one. What HSE06 adds to the blank is taken from a blank with eight. No cell was tested for whether bonds still join the silica to the hafnia.", "check_against_measurements": "At this dose the method failed its check. With La, Al and Y, mean shifts from the blank were 0.37 V off, where predicting no shift gives 0.29, though the three came out in the measured order. From the stack with no layer, which wasn't the check's zero, they were 0.20 V off. The measured values were interpolated or scaled from other doses, and the other elements and quantities are unchecked at this one. No measured shift was compared for Ag. Measured with Y alone, in other stacks: −0.14 V for 0.1 nm of its oxide, and −0.22 V for 0.7 nm (Zheng et al., IEEE Transactions on Electron Devices, 2022).", "limits": "There is no silicon channel, gate metal or fixed charge, and the layer was put at the interface by hand. The potentials have no explicit long-range electrostatics. PET-MAD's energies favour large dipoles more than r²SCAN's do, so it probably exaggerates differences between layers. The slab's free faces can set its gap. The melt's height is fixed by an assumed volume for each oxide, which the added thickness mostly repeats.", "note": "This is one small glass. Its step scatters from glass to glass by 0.6 to 1.2 V, depending on the layer, so only the mean of many is a prediction. A state's shares are as the DFT code divides it among the atoms, and another division would give other shares.", "zero_of_the_shifts": "The blank only adds HfO₂ to HfO₂, which should shift nothing, yet its vacuum step lies 0.41 ± 0.05 V from that of the stack with no layer, for an unknown cause. So the zero of these shifts is unsure by about that much, and those from the blank were mostly more negative than the measured ones.", "threshold_shift_of_all_cells_V": {"mean": -1.019, "standard_error": 0.088, "cells": 117, "mean_from_the_stack_with_no_layer": -0.579}, "r2SCAN": {"vacuum_step_hafnia_less_silica_eV": -0.135, "slab_gap_eV": 1.062, "highest_filled_state_shares": {"Si": 0.0, "O": 0.95, "Hf": 0.05, "Y": 0.0, "Ag": 0.0}, "lowest_empty_state_shares": {"Si": 0.01, "O": 0.39, "Hf": 0.03, "Y": 0.03, "Ag": 0.54}, "threshold_shift_V": -1.213, "largest_force_left_eV_per_angstrom": 0.571, "dopants": {"Ag": {"effective_coordination_number": 3.23, "oxygen_bond_angstrom": 2.344, "share_of_its_oxygens_on_Si": 0.22, "share_of_its_oxygens_on_Hf": 0.78}, "Y": {"effective_coordination_number": 4.89, "oxygen_bond_angstrom": 2.221, "share_of_its_oxygens_on_Si": 0.25, "share_of_its_oxygens_on_Hf": 0.71}}, "Si_O_Si_bridges": 45, "oxygens_on_one_Si": 6, "O_O_bonds": 0}, "structure_from_the_learned_potentials": {"cell_angstrom": [10.5, 10.5, 30.0], "elements": "Si O Si Si Si O O O O Si O O Si O O O O O Si O O Si O O Si Si O Si O Si O O O O Si O O Si O Si O O O Si Si O Si Si Si O Si O O O Si O O O O O O O O Si O O O O O Si O O O Hf Hf Hf Hf Hf Hf O Hf O Hf O O O O O Hf Hf O O O O Hf O O O Hf O O O O O Hf O O O O Hf Hf Hf Hf O O O O O O O O Hf O Hf O O O Hf O O O O Hf O O O O Hf O Hf O O Hf O Y O Ag Y O O Y O O O Ag Y O Ag Ag O Y O O O O Y Ag Ag", "tags": "111101100011101111100011001001100010010001111001001111000110010000110111121221211111212122211222211112121211212212112211112112211122112222221222111111111111111111111111", "positions_angstrom": [[9.342, 8.508, 11.806], [8.856, 7.71, 13.113], [5.215, 7.357, 13.499], [2.207, 7.072, 9.453], [8.864, 7.868, 6.356], [8.991, 10.094, 12.194], [1.206, 5.81, 9.8], [5.533, 2.681, 6.693], [7.373, 4.471, 6.053], [2.384, 2.802, 8.909], [2.321, 9.266, 13.103], [9.4, 4.323, 10.276], [4.904, 4.869, 11.872], [10.433, 10.126, 8.584], [4.358, 9.888, 10.273], [8.763, 1.089, 9.87], [8.647, 8.102, 10.412], [3.118, 1.614, 9.695], [7.627, 7.481, 9.335], [9.747, 3.645, 5.404], [7.304, 3.575, 8.497], [9.928, 2.061, 5.784], [3.907, 7.167, 14.386], [0.386, 8.449, 11.513], [4.35, 5.27, 8.813], [6.373, 3.944, 7.204], [2.642, 7.773, 10.845], [0.784, 9.171, 7.572], [3.167, 4.187, 8.694], [1.896, 5.107, 12.986], [0.788, 4.415, 12.007], [6.188, 0.344, 5.675], [8.029, 0.079, 7.52], [1.421, 7.861, 8.258], [0.511, 4.476, 10.431], [2.064, 2.247, 7.446], [4.922, 0.519, 8.027], [5.818, 1.997, 11.99], [10.311, 8.581, 6.435], [8.949, 4.845, 6.186], [3.718, 6.763, 8.893], [3.346, 4.805, 12.306], [5.671, 6.054, 12.645], [8.452, 4.614, 9.018], [4.517, 0.831, 9.573], [1.906, 10.106, 6.889], [2.13, 1.106, 6.312], [8.061, 0.537, 11.228], [5.07, 1.144, 6.527], [5.334, 5.141, 7.545], [5.599, 9.03, 10.839], [5.262, 8.528, 12.335], [5.541, 1.8, 10.385], [7.594, 5.892, 9.449], [7.746, 10.481, 5.914], [3.649, 1.097, 5.729], [9.071, 6.394, 5.681], [5.04, 4.979, 10.261], [5.705, 3.56, 12.371], [9.815, 1.931, 7.414], [0.899, 1.515, 5.314], [6.833, 10.067, 10.895], [9.45, 4.824, 7.743], [9.256, 0.728, 8.352], [8.181, 7.773, 7.841], [7.981, 8.925, 5.474], [5.717, 5.542, 16.574], [7.46, 1.708, 12.191], [8.751, 1.072, 5.197], [1.801, 8.088, 12.209], [6.127, 7.953, 9.739], [1.052, 3.139, 9.717], [4.361, 9.793, 19.813], [7.161, 9.249, 24.374], [5.509, 8.165, 19.571], [8.911, 6.664, 23.275], [5.409, 1.413, 23.272], [3.682, 5.349, 20.383], [5.409, 6.662, 23.276], [4.061, 9.994, 16.078], [7.072, 5.342, 20.577], [5.528, 4.464, 19.548], [2.172, 3.264, 18.453], [8.896, 8.471, 16.546], [1.908, 0.044, 24.743], [8.279, 3.919, 20.034], [0.164, 5.256, 22.796], [1.934, 6.371, 21.196], [0.16, 9.251, 24.375], [1.909, 6.663, 23.279], [0.156, 0.005, 22.79], [1.896, 1.122, 21.197], [3.486, 4.076, 17.194], [3.658, 0.0, 22.788], [0.16, 3.999, 24.377], [7.161, 2.526, 22.985], [1.907, 2.849, 24.8], [5.341, 6.579, 21.151], [5.499, 0.458, 17.182], [10.054, 9.783, 19.239], [9.021, 6.448, 21.134], [8.911, 8.1, 24.802], [0.445, 3.345, 19.957], [5.409, 0.041, 24.745], [7.168, 0.492, 20.58], [0.161, 7.782, 22.984], [7.731, 3.7, 17.099], [9.62, 1.806, 18.518], [8.908, 0.042, 24.749], [3.694, 1.149, 20.224], [8.911, 1.414, 23.274], [3.66, 9.249, 24.373], [0.189, 1.046, 20.094], [1.91, 8.103, 24.803], [5.495, 1.446, 21.145], [7.064, 0.71, 18.581], [7.162, 10.499, 22.789], [3.659, 7.775, 22.987], [9.93, 5.796, 18.798], [7.263, 9.038, 20.329], [7.123, 6.715, 19.122], [5.439, 3.833, 17.53], [0.159, 2.533, 22.982], [9.296, 3.758, 18.337], [5.637, 2.302, 16.179], [7.161, 7.776, 22.985], [8.907, 5.291, 24.746], [0.421, 2.869, 15.206], [8.909, 1.249, 21.136], [1.869, 1.23, 18.724], [5.41, 2.849, 24.799], [3.656, 5.248, 22.793], [0.332, 5.256, 20.571], [3.267, 3.342, 20.218], [7.157, 5.25, 22.791], [3.659, 2.526, 22.985], [5.408, 5.29, 24.749], [3.658, 3.998, 24.376], [8.911, 2.85, 24.802], [1.907, 1.415, 23.271], [4.118, 6.853, 18.857], [5.41, 8.1, 24.799], [7.16, 3.997, 24.374], [1.91, 5.292, 24.755], [4.71, 7.462, 16.451], [5.871, 8.834, 17.693], [9.053, 5.685, 13.766], [3.327, 0.286, 14.156], [1.979, 5.212, 19.134], [0.574, 3.598, 17.079], [8.965, 7.81, 19.386], [7.136, 0.233, 15.809], [1.641, 4.455, 14.422], [9.496, 1.443, 15.691], [2.157, 9.918, 17.388], [8.888, 0.166, 17.393], [6.293, 7.794, 14.657], [7.824, 6.296, 16.564], [0.5, 7.894, 16.236], [1.561, 6.69, 13.019], [7.618, 2.469, 15.169], [1.755, 1.55, 14.729], [9.245, 3.736, 14.406], [4.464, 1.782, 18.404], [4.963, 1.112, 12.978], [7.96, 9.06, 14.684], [2.0, 7.348, 18.318], [2.248, 5.753, 16.148]]}, "structure_after_r2SCAN": {"cell_angstrom": [10.5, 10.5, 30.0], "elements": "Si O Si Si Si O O O O Si O O Si O O O O O Si O O Si O O Si Si O Si O Si O O O O Si O O Si O Si O O O Si Si O Si Si Si O Si O O O Si O O O O O O O O Si O O O O O Si O O O Hf Hf Hf Hf Hf Hf O Hf O Hf O O O O O Hf Hf O O O O Hf O O O Hf O O O O O Hf O O O O Hf Hf Hf Hf O O O O O O O O Hf O Hf O O O Hf O O O O Hf O O O O Hf O Hf O O Hf O Y O Ag Y O O Y O O O Ag Y O Ag Ag O Y O O O O Y Ag Ag", "tags": "111101100011101111100011001001100010010001111001001111000110010000110111121221211111212122211222211112121211212212112211112112211122112222221222111111111111111111111111", "positions_angstrom": [[9.41, 8.615, 11.83], [9.093, 7.755, 13.156], [5.282, 7.339, 13.342], [2.216, 7.094, 9.446], [8.864, 7.868, 6.356], [9.073, 10.199, 12.138], [1.209, 5.845, 9.805], [5.533, 2.681, 6.693], [7.373, 4.471, 6.053], [2.384, 2.802, 8.909], [2.354, 9.141, 13.309], [9.426, 4.352, 10.294], [5.02, 4.92, 11.734], [10.433, 10.126, 8.584], [4.39, 9.952, 10.258], [8.76, 1.147, 9.834], [8.693, 8.1, 10.468], [3.154, 1.662, 9.727], [7.681, 7.502, 9.36], [9.747, 3.645, 5.404], [7.304, 3.575, 8.497], [9.928, 2.061, 5.784], [4.072, 6.978, 14.352], [0.461, 8.679, 11.49], [4.35, 5.27, 8.813], [6.373, 3.944, 7.204], [2.655, 7.869, 10.807], [0.784, 9.171, 7.572], [3.167, 4.187, 8.694], [2.081, 5.221, 12.825], [0.965, 4.403, 11.957], [6.188, 0.344, 5.675], [8.029, 0.079, 7.52], [1.421, 7.861, 8.258], [0.542, 4.484, 10.407], [2.064, 2.247, 7.446], [4.922, 0.519, 8.027], [5.919, 2.059, 11.896], [10.311, 8.581, 6.435], [8.949, 4.845, 6.186], [3.718, 6.763, 8.893], [3.452, 5.076, 12.009], [5.83, 6.102, 12.45], [8.46, 4.615, 9.025], [4.554, 0.887, 9.558], [1.906, 10.106, 6.889], [2.13, 1.106, 6.312], [8.109, 0.583, 11.203], [5.07, 1.144, 6.527], [5.334, 5.141, 7.545], [5.624, 9.087, 10.815], [5.093, 8.548, 12.25], [5.636, 1.856, 10.293], [7.638, 5.912, 9.469], [7.746, 10.481, 5.914], [3.649, 1.097, 5.729], [9.071, 6.394, 5.681], [5.193, 4.938, 10.143], [5.648, 3.575, 12.32], [9.815, 1.931, 7.414], [0.899, 1.515, 5.314], [6.87, 10.104, 10.935], [9.45, 4.824, 7.743], [9.256, 0.728, 8.352], [8.181, 7.773, 7.841], [7.981, 8.925, 5.474], [6.877, 5.389, 16.064], [7.574, 1.841, 12.118], [8.751, 1.072, 5.197], [1.818, 8.169, 12.165], [6.18, 8.002, 9.74], [1.032, 3.139, 9.678], [5.713, 9.979, 19.002], [8.308, 9.283, 23.868], [6.697, 8.138, 18.988], [10.058, 6.699, 22.77], [6.556, 1.448, 22.767], [4.802, 5.393, 19.954], [6.556, 6.697, 22.771], [4.64, 10.077, 16.064], [8.198, 5.352, 20.118], [6.606, 4.508, 19.092], [3.27, 3.31, 17.971], [10.035, 8.332, 16.537], [3.055, 0.078, 24.238], [9.293, 3.814, 19.679], [1.311, 5.291, 22.29], [3.022, 6.406, 20.682], [1.308, 9.286, 23.869], [3.056, 6.698, 22.774], [1.304, 0.04, 22.285], [3.078, 1.138, 20.737], [4.576, 4.284, 16.792], [4.805, 0.035, 22.283], [1.307, 4.034, 23.871], [8.308, 2.56, 22.479], [3.055, 2.884, 24.295], [6.499, 6.646, 20.627], [6.39, 0.338, 16.925], [11.579, 9.66, 18.695], [10.145, 6.407, 20.602], [10.058, 8.135, 24.296], [1.506, 3.296, 19.531], [6.556, 0.076, 24.24], [8.278, 0.46, 20.109], [1.308, 7.816, 22.479], [8.684, 3.425, 16.812], [10.747, 1.618, 18.12], [10.055, 0.077, 24.244], [4.854, 1.273, 19.795], [10.058, 1.448, 22.769], [4.807, 9.284, 23.868], [1.382, 1.039, 19.71], [3.057, 8.137, 24.298], [6.656, 1.5, 20.655], [8.098, 0.693, 18.111], [8.309, 10.534, 22.284], [4.806, 7.81, 22.482], [10.905, 5.605, 18.273], [8.479, 9.03, 19.676], [8.224, 6.697, 18.591], [6.504, 3.686, 17.124], [1.306, 2.568, 22.476], [10.294, 3.552, 18.004], [6.535, 2.119, 15.768], [8.308, 7.81, 22.48], [10.054, 5.326, 24.241], [1.125, 2.862, 14.849], [10.037, 1.176, 20.617], [3.043, 1.324, 18.332], [6.557, 2.884, 24.293], [4.803, 5.283, 22.288], [1.406, 5.223, 20.117], [4.302, 3.422, 19.784], [8.304, 5.284, 22.285], [4.806, 2.561, 22.48], [6.555, 5.325, 24.243], [4.806, 4.032, 23.871], [10.058, 2.885, 24.297], [3.054, 1.45, 22.765], [5.096, 6.938, 18.491], [6.557, 8.135, 24.294], [8.307, 4.032, 23.869], [3.057, 5.327, 24.25], [5.39, 6.885, 16.245], [6.872, 8.529, 16.983], [9.44, 5.635, 13.529], [3.805, 0.088, 14.057], [2.984, 5.27, 18.62], [1.55, 3.469, 16.721], [10.143, 7.735, 18.758], [8.021, 0.019, 15.522], [2.116, 4.613, 14.276], [10.341, 1.356, 15.286], [2.895, 9.848, 17.271], [9.9, 0.105, 16.943], [6.405, 7.817, 14.37], [9.032, 5.783, 16.319], [1.566, 8.265, 15.359], [1.538, 6.74, 12.902], [8.395, 2.16, 14.659], [2.514, 1.664, 14.306], [9.853, 3.681, 14.112], [5.534, 1.964, 18.002], [5.191, 1.016, 12.796], [8.263, 8.441, 15.135], [2.768, 7.51, 18.383], [2.542, 5.733, 16.2]]}, "run_times": ["melt and quench of 2 cells with the learned potential PET-MAD, 64 runs (168 atoms): 2,908 to 5,626 s each on 4 vCPUs (AMD EPYC, Intel Xeon).", "r²SCAN relaxation, 120 runs (168 atoms): 112 to 866 s each on 16 vCPUs (AMD EPYC, Intel Xeon).", "HSE06 single point, 4 runs (168 atoms): 666 to 1,757 s each on 16 vCPUs (AMD EPYC, Intel Xeon)."]}